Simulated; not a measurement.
{"formula": "Ca5Ir2Bi", "space_group": "I4/mcm", "property": "Mössbauer parameters", "of": {"nucleus": "193Ir"}, "method": {"name": "r²SCAN", "program": "dft", "known_error": "These runs use's own PAW data, which differ from the ground state's."}, "notes": ["Spin–orbit coupling is left out, which can move the gradients at and beside Ir and Bi. In our tests it moved some heavy elements' by next to nothing, and Bi's in Bi₂Se₃ by over half."], "values": {"sites": {"Ir": {"isomer_shift_mm_per_s": 2.04, "quadrupole_splitting_mm_per_s": 1.03, "Vzz_1e21_V_per_m2": 6.18, "asymmetry": 0.73, "Vzz_axis": "along c"}}}, "structure": {"cell": {"a": 7.712, "c": 14.89}, "sites": [["Ca", "4c", 0, 0, 0], ["Ca", "16l", 0.1753, 0.6753, 0.1275], ["Ir", "8h", 0.3823, 0.8823, 0], ["Bi", "4a", 0, 0, 0.25]], "relaxed_in": "r²SCAN", "starting_structure": "a guess, made by putting other elements into another crystal's structure, and relaxing or resizing it with learned potentials"}, "ground_state": {"method": "r²SCAN", "program": "dft", "energy_above_hull_meV_per_atom": 3, "magnetic_order": "none"}, "notes_on_the_results": {"notes": ["The parameters are for atoms at rest. Velocities are for the γ ray of 73 keV. The splitting has the sign of eQVzz, for the ground level's tabulated quadrupole moment Q of +751 mb (Stone, IAEA, INDC(NDS)-0833, 2021).", "By Löwdin's projections in the DFT code, Ir's d orbitals hold 8.36 electrons, and dxy + dx²−y² − (dxz + dyz)/2 − dz² is −0.09, with z along the axis of Vzz. These counts move charge from anions to cations, so they compare only between sites with like neighbours, and to about 0.03 electron. A positive imbalance makes Vzz more positive, but uneven p orbitals, which aren't counted, often outweigh it.", "The isomer shift is against Ir metal, from the density at the nucleus by a straight line that is fitted to the measured shifts of 7 sites. So few sites make the known error itself unsure, and five of them are complex ions, which we calculated in salts of our own choice."]}, "run_times": {"this_property": ["r²SCAN single point with electric field gradients (16 atoms, 432 k-points): 2.1 min on 4 vCPUs (Intel Xeon).", "r²SCAN single point with electric field gradients on a coarser k-mesh as a check (16 atoms, 200 k-points): 61 s on 4 vCPUs (Intel Xeon).", "r²SCAN single point (16 atoms, 200 k-points): 46 s on 4 vCPUs (AMD EPYC).", "Together these used 16 vCPU-minutes."]}}